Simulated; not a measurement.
{"formula": "Cs2KTl3Br6", "space_group": "C2/m", "property": "band gap", "method": {"name": "HSE06, without phonons or spin–orbit coupling, but for the values that name the coupling", "program": "dft", "known_error": "In our tests on ten halides of Tl or Pb, HSE06 without spin–orbit coupling missed the measured gap by 0.3 eV on average, either way."}, "notes": ["The change that spin–orbit coupling makes to the gap is from HSE06 made self-consistent with it.", "In our tests on five halides of Tl or Pb, HSE06's gap with the coupling was 0.4 to 1.0 eV narrower than the measured one.", "Coordinates of k are in the reciprocal axes of the conventional cell."], "caution": "The crystal's structure or ground state is in some doubt; see the notes after the results.", "values": {"band_gap_eV": 4.15, "gap_type": "indirect", "valence_top_at": "zone-boundary point k = (0.5, 0.5, 0.5)", "conduction_bottom_at": "zone-boundary point k = (1, 0, 0.5)", "least_direct_gap_eV": 4.25, "least_direct_gap_at": "zone-boundary point k = (1, 0, 0.5)", "band_gap_with_spin_orbit_eV": 3.87, "least_direct_gap_with_spin_orbit_eV": 3.97}, "structure": {"cell": {"a": 19.703, "b": 5.06, "c": 9.088, "beta": 89.87}, "sites": [["Cs", "4i", 0.3169, 0, 0.7528], ["K", "2a", 0, 0, 0], ["Tl", "2c", 0, 0, 0.5], ["Tl", "4i", 0.34, 0, 0.2528], ["Br", "4i", 0.1613, 0, -0.0207], ["Br", "4i", 0.1641, 0, 0.5148], ["Br", "4i", 0.497, 0, 0.2466]], "relaxed_in": "r²SCAN+rVV10", "starting_structure": "a calculated one from the Alexandria database"}, "ground_state": {"method": "r²SCAN+rVV10", "program": "dft", "energy_above_hull_meV_per_atom": 36, "band_gap_eV": 3.61, "band_gap_with_spin_orbit_eV": 3.34, "magnetic_order": "none"}, "notes_on_the_results": {"notes": ["The remaining notes are on the crystal's structure and ground state.", "The crystal's relaxation moved far from the starting structure."]}, "run_times": {"this_property": ["HSE06 single point with band energies, 2 runs (12 atoms, 10 k-points): 16 s (bands at 2 k-points) and 22 s (bands at 6 k-points) on 16 vCPUs (Intel Xeon).", "HSE06+SOC single point with band energies (12 atoms, 10 k-points, bands at 2 k-points): 95 s on 16 vCPUs (Intel Xeon).", "Together these used 35 vCPU-minutes."]}}